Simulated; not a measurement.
{"formula": "Ti2V4As3N3", "space_group": "C2/c", "property": "electric field gradients and quadrupole couplings", "method": {"name": "r²SCAN", "program": "dft", "known_error": "In our tests on 74 crystals, none a known magnet or with a U, 83 quadrupole couplings lay typically 10% from the measured ones, but small ones can be far off, and in four salts with nearly degenerate d orbitals Fe's Mössbauer splittings were mostly 1.6 to 3 times too large."}, "notes": ["The gradients are for atoms at rest. Vzz is the tensor's principal value of largest size. A coupling is the size of eQVzz/h, for the isotope's tabulated quadrupole moment Q (Stone, IAEA, INDC(NDS)-0833, 2021). A site's number counts its element's sites in the structure's order.", "The gradients are those of the magnetic state, whose order, uneven filling of the orbitals or slight distortion can give a site a gradient or an asymmetry that the structure's symmetry forbids. Where it makes a site's atoms differ, the largest is given. An NQR line leaves out the hyperfine field of that order, which would split it.", "The remaining notes are on the crystal's structure and ground state.", "r²SCAN can give a metal moments that are too large, or that the real one lacks, and can choose the wrong order."], "caution": "Some of these results are doubtful; see the notes after them.", "structure": {"cell": {"a": 9.403, "b": 5.436, "c": 11.868, "beta": 105.35}, "sites": [["Ti", "8f", 0.0529, 0.0846, 0.9032], ["V", "8f", 0.1125, 0.4213, 0.0868], ["V", "8f", 0.2185, 0.414, 0.4134], ["As", "4e", 0, 0.5678, 0.25], ["As", "8f", 0.1742, 0.0917, 0.2496], ["N", "4c", 0.25, 0.25, 0], ["N", "8f", 0.0808, 0.2429, 0.5001]], "relaxed_in": "r²SCAN", "starting_structure": "a calculated one from the Open Quantum Materials Database"}, "values": {"sites": {"Ti": {"Vzz_1e21_V_per_m2": -0.17, "asymmetry": 0.08, "isotope": "49Ti", "quadrupole_coupling_size_MHz": 1.04, "highest_NQR_line_MHz": 0.222}, "V1": {"Vzz_1e21_V_per_m2": -0.49, "asymmetry": 0.86, "isotope": "51V", "quadrupole_coupling_size_MHz": 0.622, "highest_NQR_line_MHz": 0.123}, "V2": {"Vzz_1e21_V_per_m2": 0.51, "asymmetry": 0.8, "isotope": "51V", "quadrupole_coupling_size_MHz": 0.639, "highest_NQR_line_MHz": 0.128}, "As1": {"Vzz_1e21_V_per_m2": -9.55, "asymmetry": 0.81, "Vzz_axis": "at 43° to its shortest bond (to V)", "isotope": "75As", "quadrupole_coupling_size_MHz": 71.8, "highest_NQR_line_MHz": 39.7}, "As2": {"Vzz_1e21_V_per_m2": -9.59, "asymmetry": 0.76, "Vzz_axis": "at 43° to its shortest bond (to V)", "isotope": "75As", "quadrupole_coupling_size_MHz": 72.1, "highest_NQR_line_MHz": 39.4}, "N1": {"Vzz_1e21_V_per_m2": -0.59, "asymmetry": 0.24, "isotope": "14N", "quadrupole_coupling_size_MHz": 0.291, "highest_NQR_line_MHz": 0.236}, "N2": {"Vzz_1e21_V_per_m2": 0.39, "asymmetry": 0.4, "isotope": "14N", "quadrupole_coupling_size_MHz": 0.193, "highest_NQR_line_MHz": 0.164}}}, "ground_state": {"method": "r²SCAN", "program": "dft", "energy_above_hull_meV_per_atom": 126, "magnetic_order": "antiferromagnetic"}, "notes_on_the_results": {"notes": ["By Löwdin's projections, As1's p orbital along the axis of Vzz holds 1.38 electrons, and the two across it 1.21 each on average; As2's p orbital along the axis of Vzz holds 1.38 electrons, and the two across it 1.21 each on average. These counts move charge from anions to cations, so they compare only between sites with like neighbours, and to about 0.03 electron. In our tests an imbalance of under 0.2 electron followed the gradient poorly.", "At Ti, V1, V2, N1 and N2, a coarser mesh of k-points may change the gradient by up to a quarter, or by 0.04 × 10²¹ V/m² where it is small.", "Where the asymmetry is near 1, Vzz's sign and axis say little."]}, "run_times": {"this_property": ["r²SCAN single point with electric field gradients, 2 runs (24 atoms, spin-polarised): 6.0 min (288 k-points) and 12 min (640 k-points) on 16 vCPUs (Intel Xeon).", "r²SCAN single point (24 atoms, 288 k-points, spin-polarised): 5.9 min on 16 vCPUs (Intel Xeon).", "Together these used 6.3 vCPU-hours."]}}